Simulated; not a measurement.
{"series": "Core levels after adsorption of TaF5 on hydroxylated SiO₂", "what_changes": "its form and face", "about": "These values are gathered from the members' own records, and the series may have further members that aren't given here. A pair of members is compared in the methods that have both. The methods disagree on it if two put it in opposite orders, each by more than any stated margin, and it's otherwise too close to tell if one is within that margin. Signs are counted likewise. A percentage is null where the mean size is within the margin. Agreement between methods doesn't show that they're right.", "quantities": [{"quantity": "Ta 4f7/2 binding energy from the clean face's vacuum level, in eV", "methods_and_checks": ["Plane-wave PAW DFT in VASP 6.6.1, as the difference of total energies with and without a core hole, corrected on a surface for the hole's periodic images. Each functional takes the same structure, which r²SCAN+rVV10 in our DFT code relaxed, mostly from a learned potential's proposal. Each element's binding energies are tied to one measured line, so the functionals' agreement on their size shows little, and it's their changes between members that test them. The runs have a frozen core, and on our test molecules r²SCAN's 2p shifts of Al, Si, P and S were on average 6 to 7% larger than all-electron PySCF's, by up to 0.6 eV, and some metals' were off by as large a share or more. A small shift whose initial- and final-state parts nearly cancel can be off by a larger one. A member with unlike atoms of an element gives the sort that its note names. Unless the quantity names an element, that atom can be of another element from one member to the next, as the one that binds comes first. Outside metals each face has its own zero, its vacuum level, so a change of binding energy between faces includes that of their potentials, and spectra wouldn't show it as it stands. Members can differ in their site and coverage, and their own records have the known errors."], "members": [{"member": "α-cristobalite SiO₂(101) with 4.9 single silanols per nm²", "note": "4f7/2 of Ta in TaF5, bonded to 5 F, and to O of the surface; its own record has a doubt; its sort is unchecked against measurements. Its energy was slow to settle, probably as electrons drifted into a level that the hole pulls down, so every functional's value may include some or all of that transfer.", "r²SCAN": 34.66, "HSE06": 34.84, "PBEsol": 33.94}, {"member": "amorphous SiO₂ with 4.1 OH per nm²", "note": "4f7/2 of Ta in TaF5, bonded to 5 F, and to O of the surface; its sort is unchecked against measurements", "r²SCAN": 34.57, "HSE06": 34.74, "PBEsol": 33.85}], "agreement": {"margin": 0.1, "all methods": {"on_each_member's_sign": {"agree": 2, "disagree": 0}, "on_each_pair's_order": {"agree": 0, "disagree": 0, "too_close_to_tell": 1}}, "HSE06 against r²SCAN": {"on_each_member's_sign": {"agree": 2, "disagree": 0}, "on_each_pair's_order": {"agree": 0, "disagree": 0, "too_close_to_tell": 1}, "mean_difference": 0.175, "mean_absolute_difference_as_percent_of_the_mean_size": 0.5, "mean_absolute_difference_in_changes_between_members_as_percent_of_their_mean_size": null}, "PBEsol against r²SCAN": {"on_each_member's_sign": {"agree": 2, "disagree": 0}, "on_each_pair's_order": {"agree": 0, "disagree": 0, "too_close_to_tell": 1}, "mean_difference": -0.72, "mean_absolute_difference_as_percent_of_the_mean_size": 2.1, "mean_absolute_difference_in_changes_between_members_as_percent_of_their_mean_size": null}}}, {"quantity": "shift from free TaF5's Ta bonded to 5 F, in eV", "methods_and_checks": ["Plane-wave PAW DFT in VASP 6.6.1, as the difference of total energies with and without a core hole, corrected on a surface for the hole's periodic images. Each functional takes the same structure, which r²SCAN+rVV10 in our DFT code relaxed, mostly from a learned potential's proposal. Each element's binding energies are tied to one measured line, so the functionals' agreement on their size shows little, and it's their changes between members that test them. The runs have a frozen core, and on our test molecules r²SCAN's 2p shifts of Al, Si, P and S were on average 6 to 7% larger than all-electron PySCF's, by up to 0.6 eV, and some metals' were off by as large a share or more. A small shift whose initial- and final-state parts nearly cancel can be off by a larger one. A member with unlike atoms of an element gives the sort that its note names. Unless the quantity names an element, that atom can be of another element from one member to the next, as the one that binds comes first. Outside metals each face has its own zero, its vacuum level, so a change of binding energy between faces includes that of their potentials, and spectra wouldn't show it as it stands. Members can differ in their site and coverage, and their own records have the known errors."], "members": [{"member": "α-cristobalite SiO₂(101) with 4.9 single silanols per nm²", "note": "4f7/2 of Ta in TaF5, bonded to 5 F, and to O of the surface; counted from free TaF5's Ta bonded to 5 F; its own record has a doubt; its sort is unchecked against measurements. Its energy was slow to settle, probably as electrons drifted into a level that the hole pulls down, so every functional's value may include some or all of that transfer.", "r²SCAN": -1.32, "HSE06": -1.3, "PBEsol": -1.39}, {"member": "amorphous SiO₂ with 4.1 OH per nm²", "note": "4f7/2 of Ta in TaF5, bonded to 5 F, and to O of the surface; counted from free TaF5's Ta bonded to 5 F; its sort is unchecked against measurements", "r²SCAN": -1.41, "HSE06": -1.4, "PBEsol": -1.48}], "agreement": {"margin": 0.1, "all methods": {"on_each_member's_sign": {"agree": 2, "disagree": 0}, "on_each_pair's_order": {"agree": 0, "disagree": 0, "too_close_to_tell": 1}}, "HSE06 against r²SCAN": {"on_each_member's_sign": {"agree": 2, "disagree": 0}, "on_each_pair's_order": {"agree": 0, "disagree": 0, "too_close_to_tell": 1}, "mean_difference": 0.015, "mean_absolute_difference_as_percent_of_the_mean_size": 1.1, "mean_absolute_difference_in_changes_between_members_as_percent_of_their_mean_size": null}, "PBEsol against r²SCAN": {"on_each_member's_sign": {"agree": 2, "disagree": 0}, "on_each_pair's_order": {"agree": 0, "disagree": 0, "too_close_to_tell": 1}, "mean_difference": -0.07, "mean_absolute_difference_as_percent_of_the_mean_size": 5.1, "mean_absolute_difference_in_changes_between_members_as_percent_of_their_mean_size": null}}}, {"quantity": "F 1s binding energy from the clean face's vacuum level, in eV", "methods_and_checks": ["Plane-wave PAW DFT in VASP 6.6.1, as the difference of total energies with and without a core hole, corrected on a surface for the hole's periodic images. Each functional takes the same structure, which r²SCAN+rVV10 in our DFT code relaxed, mostly from a learned potential's proposal. Each element's binding energies are tied to one measured line, so the functionals' agreement on their size shows little, and it's their changes between members that test them. The runs have a frozen core, and on our test molecules r²SCAN's 2p shifts of Al, Si, P and S were on average 6 to 7% larger than all-electron PySCF's, by up to 0.6 eV, and some metals' were off by as large a share or more. A small shift whose initial- and final-state parts nearly cancel can be off by a larger one. A member with unlike atoms of an element gives the sort that its note names. Unless the quantity names an element, that atom can be of another element from one member to the next, as the one that binds comes first. Outside metals each face has its own zero, its vacuum level, so a change of binding energy between faces includes that of their potentials, and spectra wouldn't show it as it stands. Members can differ in their site and coverage, and their own records have the known errors."], "members": [{"member": "α-cristobalite SiO₂(101) with 4.9 single silanols per nm²", "note": "1s of F in TaF5, bonded to Ta; the mean of 4 at 691.60 and 1 at 692.31 in r²SCAN; its sort is unchecked against measurements", "r²SCAN": 691.74, "HSE06": 691.74, "PBEsol": 691.68}, {"member": "amorphous SiO₂ with 4.1 OH per nm²", "note": "1s of F in TaF5, bonded to Ta; the mean of 4 at 691.48 and 1 at 692.08 in r²SCAN; its sort is unchecked against measurements", "r²SCAN": 691.6, "HSE06": 691.61, "PBEsol": 691.55}], "agreement": {"margin": 0.1, "all methods": {"on_each_member's_sign": {"agree": 2, "disagree": 0}, "on_each_pair's_order": {"agree": 1, "disagree": 0}}, "HSE06 against r²SCAN": {"on_each_member's_sign": {"agree": 2, "disagree": 0}, "on_each_pair's_order": {"agree": 1, "disagree": 0}, "mean_difference": 0.005, "mean_absolute_difference_as_percent_of_the_mean_size": 0.0, "mean_absolute_difference_in_changes_between_members_as_percent_of_their_mean_size": 7.1}, "PBEsol against r²SCAN": {"on_each_member's_sign": {"agree": 2, "disagree": 0}, "on_each_pair's_order": {"agree": 1, "disagree": 0}, "mean_difference": -0.055, "mean_absolute_difference_as_percent_of_the_mean_size": 0.0, "mean_absolute_difference_in_changes_between_members_as_percent_of_their_mean_size": 7.1}}}, {"quantity": "shift from free TaF5's F bonded to Ta, in eV", "methods_and_checks": ["Plane-wave PAW DFT in VASP 6.6.1, as the difference of total energies with and without a core hole, corrected on a surface for the hole's periodic images. Each functional takes the same structure, which r²SCAN+rVV10 in our DFT code relaxed, mostly from a learned potential's proposal. Each element's binding energies are tied to one measured line, so the functionals' agreement on their size shows little, and it's their changes between members that test them. The runs have a frozen core, and on our test molecules r²SCAN's 2p shifts of Al, Si, P and S were on average 6 to 7% larger than all-electron PySCF's, by up to 0.6 eV, and some metals' were off by as large a share or more. A small shift whose initial- and final-state parts nearly cancel can be off by a larger one. A member with unlike atoms of an element gives the sort that its note names. Unless the quantity names an element, that atom can be of another element from one member to the next, as the one that binds comes first. Outside metals each face has its own zero, its vacuum level, so a change of binding energy between faces includes that of their potentials, and spectra wouldn't show it as it stands. Members can differ in their site and coverage, and their own records have the known errors."], "members": [{"member": "α-cristobalite SiO₂(101) with 4.9 single silanols per nm²", "note": "1s of F in TaF5, bonded to Ta; the mean of 4 at -1.50 and 1 at -0.79 in r²SCAN; counted from free TaF5's F bonded to Ta (the mean of 5 such atoms, at 693.10 eV in r²SCAN, which lie from 692.56 to 693.46); its sort is unchecked against measurements", "r²SCAN": -1.36, "HSE06": -1.38, "PBEsol": -1.4}, {"member": "amorphous SiO₂ with 4.1 OH per nm²", "note": "1s of F in TaF5, bonded to Ta; the mean of 4 at -1.61 and 1 at -1.02 in r²SCAN; counted from free TaF5's F bonded to Ta (the mean of 5 such atoms, at 693.10 eV in r²SCAN, which lie from 692.56 to 693.46); its sort is unchecked against measurements", "r²SCAN": -1.5, "HSE06": -1.51, "PBEsol": -1.53}], "agreement": {"margin": 0.1, "all methods": {"on_each_member's_sign": {"agree": 2, "disagree": 0}, "on_each_pair's_order": {"agree": 1, "disagree": 0}}, "HSE06 against r²SCAN": {"on_each_member's_sign": {"agree": 2, "disagree": 0}, "on_each_pair's_order": {"agree": 1, "disagree": 0}, "mean_difference": -0.015, "mean_absolute_difference_as_percent_of_the_mean_size": 1.0, "mean_absolute_difference_in_changes_between_members_as_percent_of_their_mean_size": 7.1}, "PBEsol against r²SCAN": {"on_each_member's_sign": {"agree": 2, "disagree": 0}, "on_each_pair's_order": {"agree": 1, "disagree": 0}, "mean_difference": -0.035, "mean_absolute_difference_as_percent_of_the_mean_size": 2.4, "mean_absolute_difference_in_changes_between_members_as_percent_of_their_mean_size": 7.1}}}, {"quantity": "shift from the substrate's own line, of a surface atom that the species has changed, in eV", "methods_and_checks": ["Plane-wave PAW DFT in VASP 6.6.1, as the difference of total energies with and without a core hole, corrected on a surface for the hole's periodic images. Each functional takes the same structure, which r²SCAN+rVV10 in our DFT code relaxed, mostly from a learned potential's proposal. Each element's binding energies are tied to one measured line, so the functionals' agreement on their size shows little, and it's their changes between members that test them. The runs have a frozen core, and on our test molecules r²SCAN's 2p shifts of Al, Si, P and S were on average 6 to 7% larger than all-electron PySCF's, by up to 0.6 eV, and some metals' were off by as large a share or more. A small shift whose initial- and final-state parts nearly cancel can be off by a larger one. A member with unlike atoms of an element gives the sort that its note names. Unless the quantity names an element, that atom can be of another element from one member to the next, as the one that binds comes first. Outside metals each face has its own zero, its vacuum level, so a change of binding energy between faces includes that of their potentials, and spectra wouldn't show it as it stands. Members can differ in their site and coverage, and their own records have the known errors."], "members": [{"member": "α-cristobalite SiO₂(101) with 4.9 single silanols per nm²", "note": "1s of surface O bonded to H and Si, and to Ta of the species; its sort is unchecked against measurements", "r²SCAN": 1.8, "HSE06": 1.87, "PBEsol": 1.71}, {"member": "amorphous SiO₂ with 4.1 OH per nm²", "note": "1s of surface O bonded to H and Si, and to Ta of the species; its sort is unchecked against measurements", "r²SCAN": 0.98, "HSE06": 1.06, "PBEsol": 0.96}], "agreement": {"margin": 0.1, "all methods": {"on_each_member's_sign": {"agree": 2, "disagree": 0}, "on_each_pair's_order": {"agree": 1, "disagree": 0}}, "HSE06 against r²SCAN": {"on_each_member's_sign": {"agree": 2, "disagree": 0}, "on_each_pair's_order": {"agree": 1, "disagree": 0}, "mean_difference": 0.075, "mean_absolute_difference_as_percent_of_the_mean_size": 5.4, "mean_absolute_difference_in_changes_between_members_as_percent_of_their_mean_size": 1.2}, "PBEsol against r²SCAN": {"on_each_member's_sign": {"agree": 2, "disagree": 0}, "on_each_pair's_order": {"agree": 1, "disagree": 0}, "mean_difference": -0.055, "mean_absolute_difference_as_percent_of_the_mean_size": 4.0, "mean_absolute_difference_in_changes_between_members_as_percent_of_their_mean_size": 8.5}}}]}